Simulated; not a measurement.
{"formula": "Ir3In7", "space_group": "Im-3m", "property": "plasma frequency and Fermi velocity", "method": {"name": "r²SCAN", "program": "The DFT code and BoltzTraP2 26.3.1", "known_error": "In our tests on 28 metals, its plasma frequencies missed the measured ones by 13% in the median and were mostly too high, most of all in the magnets Fe and FeSn, at 1.7 and 2.6 times the measured."}, "notes": ["BoltzTraP2 interpolated the bands from 145 irreducible k-points. The sums over the Fermi surface are at 300 K, without spin–orbit coupling. The plasma frequency is Drude's, unscreened. All electrons are taken to have one mean free path λ, which isn't calculated. Correlations that make electrons heavier are left out."], "values": {"plasma_frequency_eV": 2.89, "rms_fermi_velocity_1e5_m_per_s": 4.21, "resistivity_times_mean_free_path_1e-16_ohm_m2": 26.1}, "structure": {"cell": {"a": 9.448}, "sites": [["Ir", "12e", 0.3477, 0, 0], ["In", "12d", 0.25, 0, 0.5], ["In", "16f", 0.1586, 0.1586, 0.1586]], "relaxed_in": "r²SCAN", "starting_structure": "a calculated one from the Alexandria database"}, "ground_state": {"method": "r²SCAN", "program": "dft", "energy_above_hull_meV_per_atom": 20, "magnetic_order": "none"}, "notes_on_the_results": {"notes": ["On their own k-mesh, these sums have 0.38 states per eV and atom at the Fermi level."]}, "run_times": {"this_property": ["r²SCAN single point with band energies, 7 runs (20 atoms, 5×5×5 k-mesh): from 7 s (bands at 16 k-points) to 67 s (bands at 320 k-points) on 16 vCPUs, summing to 3.8 min.", "BoltzTraP2, band interpolation and Boltzmann transport, 4 runs (20 atoms, 10 bands): from 3 s (16 irreducible k-points) to 5 s (145 irreducible k-points) on 4 vCPUs (AMD EPYC), summing to 15 s.", "Together these used 62 vCPU-minutes."]}}